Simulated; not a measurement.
{"subject": "A step of wet etching: the Si–O bond of Si(CH₃)(OH)₂–OSi(OH)₃, attacked in water by F⁻ with NH₄⁺, with 3 further water molecules", "context": "The cluster is a free molecule that stands for one site of a low-k organosilicate, with no lattice to hold it. The etchant is met in ammonium fluoride. Clusters and etchants are crossed systematically, so this needn't be a workable etch, and one step's rate isn't a film's etch rate.", "cluster_smiles": "C[Si:1](O)(O)[O:2][Si](O)(O)O", "etchant_smiles": "[F-:3].[NH4+]", "numbered_atoms": "1 is the centre, 2 leaves it, and 3 or an atom like it attacks. Protons on N, O, S and halogens are free to move, so the names are of the starting forms.", "total_charge": 0, "method": {"search": "A learned potential (OrbMol-v2), with a correction for the solvent that we fitted to DFT, searched at random for the complexes, intermediates and saddles, with protons passing directly or by way of the other molecules. It kept only paths on which the named etchant breaks the named bond, though a water may bind the centre too, and which leave the cluster's other bonds whole. So an attack by another of the molecules, on another bond or on a capping group may be faster. Most of that search ran on a quicker network that we taught to copy the potential, which then refined the lowest. All structures are closed shells, so no path by way of radicals, or of the solid's own electrons and holes, was searched.", "structures_and_vibrations": "B3LYP-D4 in PySCF, in a C-PCM continuum of water with SMD's radii (but at least 2 Å for metals), then converged the lowest candidates, followed each saddle downhill to both its ends by relaxations in short steps, and gave the vibrations, by differences of its forces. Its basis is def2-SVP on H to F, and def2-TZVP on heavier atoms without the main groups' f functions, with diffuse functions on N, chalcogens and halogens. Every structure, vibration and energy here is from DFT or beyond. ", "energies": "Final energies are single points by PySCF, in the def2-TZVPD basis with density fitting, in SMD's continuum of water at 25 °C, with SMD18's radii for Br and I and at least 2 Å for each metal. Elements past Kr have def2's scalar-relativistic core potentials, and there is no other relativity, no spin–orbit coupling and no counterpoise correction. The second continuum is C-PCM, with 1.2 times the van der Waals radii (1.32 Å for H, and at least 2.4 Å for metals) and no surface tensions. The values in a vacuum are on the same structures. There most ions with two or more negative charges don't bind their last electrons, which only the basis holds in. CCSD(T) is a composite estimate of its basis limit in a vacuum, with ωB97M-V's solvation energy added: Hartree–Fock in quadruple zeta, MP2's correlation extrapolated from triple and quadruple zeta (both by PySCF), and Psi4's DLPNO-CCSD(T) less its local MP2 in triple zeta, with its normal cut-offs, but for a tight one on pairs and looser ones on triples. The bases are jun-cc-pV(n+d)Z for H, B to F and Al to Cl, cc-pwCVnZ for the d block, and aug-cc-pwCVnZ less its highest diffuse shell for the heavier p block, with core potentials from Cu on. The d block's outer cores and the heavier p block's d shells are correlated, and other cores are frozen. On 14 small reactions of ours, the local approximation was 0.014 eV (0.6% of their mean size) from canonical CCSD(T) on average, and at most 0.04 eV (3%), and bound every complex a little too weakly.", "charges_and_bond_orders": "Charges, Wiberg's bond orders (both in intrinsic atomic orbitals) and frontier levels are ωB97M-V's in SMD. Atoms are numbered by their lines in that point's own structure, and angles are in degrees.", "free_energies": "A free energy adds to each method's energy the zero-point and thermal terms of a rigid rotor and harmonic oscillator, with Grimme's free-rotor entropy for soft modes, at 1 mol/L. Each state is the lowest arrangement that was found for it, with no symmetry number or entropy of conformers, so values are for one bond. Changes of conformer and of hydrogen bonds, the moves of protons away from an intermediate's centre or within the reactants' and products' complexes, and a metal's uptake of water are all taken to be fast.", "barriers_and_rates": "The barrier is the largest rise in free energy along the path, from the separate reactants, their complex, or any intermediate that is reached before that rise's top. B3LYP-D4, with estimated thermal terms, judges which minima off the path are so reached. But where such a minimum seemed deep enough to raise the barrier, and its way in lay within about 30 kJ/mol of that top, ωB97M-V at 25 °C settles it for all methods. Every method's barrier is along the path that is lowest by ωB97M-V, which needn't be its own lowest. Rates are Eyring's, with no tunnelling or recrossing. The continuum is that of pure water at 25 °C at every temperature, which is a rough stand-in for a hot or concentrated bath, and its own entropy is counted in the energy. Bringing molecules together costs a gas's entropy here, so a barrier from the separate reactants probably grows too fast with temperature, by roughly 15 kJ/mol in 100 K, and these rates give no reliable activation energy."}, "known_errors": "These calculations missed their check against measurements, in every method. On 31 measured rates of molecules in water, ωB97M-V's barriers are 13 kJ/mol (17%) off on average, which is over a hundredfold in rate. It orders 49 of 53 clearly different pairs of molecules' rates rightly, but its differences are about as far off as the measured ones are large. Against 19 etch rates of Si, Ge and their compounds, each taken as one site's barrier, it's 27 kJ/mol (30%) off, and orders only 16 of 21 clear pairs rightly, so it doesn't predict selectivities. Its 22 activation energies are 30 kJ/mol (51%) too low on average. No molecule tested an oxidation, fluoride's attack on Si, or any bond of Si or Ge but Si–O, and nothing tested HfO₂, ZrO₂, a low-k film or any III–V compound but AlN. For Si–O bonds, ωB97M-V's barriers are 13 kJ/mol (19%) too high on average for four methylsiloxanes with H₃O⁺ and OH⁻, but 30 (30%) too low against six etch rates of silica. In our own tests, three new searches in place of the one, with an earlier and less thorough way of following them up, moved 102 barriers by 4 kJ/mol (6%) on average, 13 of them by over 10, and by at most 26. Converging and vibrating the structures again in a triple-zeta basis on every atom moved 21 smaller cases' barriers by 1.2 kJ/mol (1.4%) on average, and by at most 4. The forces leave out the grid's response. Adding it, on a finer grid, moved 34 structures' free energies by 0.3 kJ/mol on average (0.4% of a typical barrier), and by at most 3.", "separate_reactants": {"about": "The zero of every level is the cluster alone at 1 mol/L, and the etchant together with its waters at 1 mol/L, each in the continuum. That leaves out the coming together of F⁻ and NH₄⁺ from a dilute bath, whose free energy is −6 kJ/mol by ωB97M-V at 1 mol/L, from three waters round each. The etchant's waters are arranged as in a further search, for forms with fewer hydrogen bonds, whose softer vibrations lower the free energy. ", "cluster": {"centre": "Si2", "centre's_charge": 1.86, "centre's_neighbours": [{"atoms": "Si2–O5", "group": "O(Si), which leaves", "length_ang": 1.644, "bond_order": 0.7, "charge": -1.02, "hydrogen_bonds_accepted": 0}, {"atoms": "Si2–C1", "group": "CH₃", "length_ang": 1.836, "bond_order": 0.81, "charge": -0.94, "angle_from_the_leaving_atom": 112}, {"atoms": "Si2–O3", "group": "OH", "length_ang": 1.657, "bond_order": 0.72, "charge": -0.9, "hydrogen_bonds_accepted": 1, "angle_from_the_leaving_atom": 102}, {"atoms": "Si2–O4", "group": "OH", "length_ang": 1.644, "bond_order": 0.77, "charge": -0.91, "hydrogen_bonds_accepted": 0, "angle_from_the_leaving_atom": 110}], "highest_filled_eV": -11.26, "lowest_empty_eV": 0.559}, "etchant_with_its_waters": {"molecules": "F⁻ + NH₄⁺ + 3 H₂O", "highest_filled_eV": -11.274, "imaginary_modes_counted_as_real_per_cm": ["50i", "33i", "23i", "15i"]}}, "mechanism": "associative: the centre takes a new group, and the bond breaks afterwards", "lowest_path_found": [{"point": "the reactants' complex", "molecules": "Si₂CH₈O₆ + F⁻ + NH₄⁺ + 3 H₂O", "free_energy_at_25_C_kJ_per_mol": {"ωB97M-V": 15.9, "PBE0-D3(BJ)": 4.1, "r²SCAN-D4": 4.0, "LC-ωPBE-D3(BJ)": 19.0, "ωB97M-V in C-PCM": 3.9}, "energy_without_thermal_terms_by_ωB97M-V_kJ_per_mol": -79.1, "centre": "Si2", "centre's_charge": 1.84, "centre's_neighbours": [{"atoms": "Si2–O5", "group": "O(Si), which leaves", "length_ang": 1.643, "bond_order": 0.7, "charge": -1.02, "hydrogen_bonds_accepted": 0}, {"atoms": "Si2–C1", "group": "CH₃", "length_ang": 1.839, "bond_order": 0.82, "charge": -0.93, "angle_from_the_leaving_atom": 109}, {"atoms": "Si2–O3", "group": "OH", "length_ang": 1.638, "bond_order": 0.79, "charge": -0.93, "hydrogen_bonds_accepted": 0, "angle_from_the_leaving_atom": 109}, {"atoms": "Si2–O4", "group": "OH", "length_ang": 1.655, "bond_order": 0.73, "charge": -0.91, "hydrogen_bonds_accepted": 1, "angle_from_the_leaving_atom": 108}]}, {"point": "saddle 1", "what": "Between the two ends of its descents, Si2–F10 forms.", "unstable_mode_per_cm": "146i", "that_mode_mostly_changes": ["Si2–F10"], "free_energy_at_25_C_kJ_per_mol": {"ωB97M-V": 60.7, "PBE0-D3(BJ)": 60.4, "r²SCAN-D4": 54.8, "LC-ωPBE-D3(BJ)": 69.0, "ωB97M-V in C-PCM": 54.3}, "energy_without_thermal_terms_by_ωB97M-V_kJ_per_mol": -35.2, "centre": "Si2", "centre's_charge": 1.81, "centre's_neighbours": [{"atoms": "Si2–O5", "group": "O(Si), which leaves", "length_ang": 1.674, "bond_order": 0.64, "charge": -1.03, "hydrogen_bonds_accepted": 0}, {"atoms": "Si2–C1", "group": "CH₃", "length_ang": 1.855, "bond_order": 0.8, "charge": -0.92, "angle_from_the_leaving_atom": 103}, {"atoms": "Si2–O3", "group": "OH", "length_ang": 1.676, "bond_order": 0.71, "charge": -0.88, "hydrogen_bonds_accepted": 1, "angle_from_the_leaving_atom": 97}, {"atoms": "Si2–O4", "group": "OH", "length_ang": 1.689, "bond_order": 0.67, "charge": -0.84, "hydrogen_bonds_accepted": 2, "angle_from_the_leaving_atom": 96}, {"atoms": "Si2–F10", "group": "F", "length_ang": 2.181, "bond_order": 0.23, "charge": -0.71, "hydrogen_bonds_accepted": 1, "angle_from_the_leaving_atom": 172}], "other_imaginary_modes_counted_as_real_per_cm": ["26i"]}, {"point": "intermediate 1", "what": "an adduct", "molecules": "Si₂CH₈O₆F⁻ + NH₄⁺ + 3 H₂O", "free_energy_at_25_C_kJ_per_mol": {"ωB97M-V": 51.8, "PBE0-D3(BJ)": 49.8, "r²SCAN-D4": 45.0, "LC-ωPBE-D3(BJ)": 58.9, "ωB97M-V in C-PCM": 39.3}, "energy_without_thermal_terms_by_ωB97M-V_kJ_per_mol": -48.6, "centre": "Si2", "centre's_charge": 1.82, "centre's_neighbours": [{"atoms": "Si2–O5", "group": "O(Si), which leaves", "length_ang": 1.733, "bond_order": 0.55, "charge": -1.03, "hydrogen_bonds_accepted": 0}, {"atoms": "Si2–C1", "group": "CH₃", "length_ang": 1.875, "bond_order": 0.77, "charge": -0.92, "angle_from_the_leaving_atom": 94}, {"atoms": "Si2–O3", "group": "OH", "length_ang": 1.719, "bond_order": 0.63, "charge": -0.84, "hydrogen_bonds_accepted": 2, "angle_from_the_leaving_atom": 90}, {"atoms": "Si2–O4", "group": "OH", "length_ang": 1.705, "bond_order": 0.67, "charge": -0.87, "hydrogen_bonds_accepted": 1, "angle_from_the_leaving_atom": 90}, {"atoms": "Si2–F10", "group": "F", "length_ang": 1.792, "bond_order": 0.44, "charge": -0.68, "hydrogen_bonds_accepted": 0, "angle_from_the_leaving_atom": 174}]}, {"point": "saddle 2", "what": "Between the two ends of its descents, Si2–O5 breaks.", "unstable_mode_per_cm": "159i", "that_mode_mostly_changes": ["Si2–O5"], "free_energy_at_25_C_kJ_per_mol": {"ωB97M-V": 70.2, "PBE0-D3(BJ)": 67.8, "r²SCAN-D4": 61.3, "LC-ωPBE-D3(BJ)": 79.5, "ωB97M-V in C-PCM": 63.2}, "energy_without_thermal_terms_by_ωB97M-V_kJ_per_mol": -23.9, "centre": "Si2", "centre's_charge": 1.84, "centre's_neighbours": [{"atoms": "Si2–O5", "group": "O(Si), which leaves", "length_ang": 2.315, "bond_order": 0.21, "charge": -1.06, "hydrogen_bonds_accepted": 1}, {"atoms": "Si2–C1", "group": "CH₃", "length_ang": 1.854, "bond_order": 0.8, "charge": -0.93, "angle_from_the_leaving_atom": 85}, {"atoms": "Si2–O3", "group": "OH", "length_ang": 1.67, "bond_order": 0.72, "charge": -0.89, "hydrogen_bonds_accepted": 1, "angle_from_the_leaving_atom": 79}, {"atoms": "Si2–O4", "group": "OH", "length_ang": 1.658, "bond_order": 0.73, "charge": -0.89, "hydrogen_bonds_accepted": 1, "angle_from_the_leaving_atom": 86}, {"atoms": "Si2–F10", "group": "F", "length_ang": 1.664, "bond_order": 0.55, "charge": -0.63, "hydrogen_bonds_accepted": 0, "angle_from_the_leaving_atom": 172}], "other_imaginary_modes_counted_as_real_per_cm": ["82i"]}, {"point": "the products' complex", "molecules": "SiCH₄O₂F⁻ + SiH₄O₄ + NH₄⁺ + 3 H₂O", "free_energy_at_25_C_kJ_per_mol": {"ωB97M-V": 42.8, "PBE0-D3(BJ)": 31.8, "r²SCAN-D4": 27.4, "LC-ωPBE-D3(BJ)": 49.9, "ωB97M-V in C-PCM": 35.1}, "energy_without_thermal_terms_by_ωB97M-V_kJ_per_mol": -48.6, "centre": "Si2", "centre's_charge": 1.84, "centre's_neighbours": [{"atoms": "Si2–O5", "group": "OH(Si), which leaves", "length_ang": 3.604, "bond_order": 0, "charge": -0.94, "hydrogen_bonds_accepted": 1}, {"atoms": "Si2–C1", "group": "CH₃", "length_ang": 1.849, "bond_order": 0.78, "charge": -0.95}, {"atoms": "Si2–O3", "group": "OH", "length_ang": 1.66, "bond_order": 0.71, "charge": -0.91, "hydrogen_bonds_accepted": 1}, {"atoms": "Si2–O4", "group": "O", "length_ang": 1.593, "bond_order": 0.95, "charge": -1.07, "hydrogen_bonds_accepted": 2}, {"atoms": "Si2–F10", "group": "F", "length_ang": 1.644, "bond_order": 0.58, "charge": -0.61, "hydrogen_bonds_accepted": 0}]}], "barrier": {"at_25_C_kJ_per_mol": {"ωB97M-V": 70.2, "PBE0-D3(BJ)": 67.8, "r²SCAN-D4": 61.3, "LC-ωPBE-D3(BJ)": 79.5, "ωB97M-V in C-PCM": 63.2}, "range_over_the_methods_kJ_per_mol": 18.2, "that_range_as_percent_of_ωB97M-V's_barrier": 26, "by_ωB97M-V_it_runs": "from the separate reactants to saddle 2", "its_parts_by_ωB97M-V_kJ_per_mol": {"energy_in_a_vacuum": -98.2, "the_continuum": 74.3, "zero_point_energy": 22.2, "thermal_enthalpy": -10.8, "minus_T_times_entropy": 82.7}, "the_same_rise_by_the_structures'_B3LYP-D4_kJ_per_mol": 70.8}, "rates": [{"celsius": 25, "barrier_by_ωB97M-V_kJ_per_mol": 70.2, "log10_of_the_rate_per_second_with_1_mol_per_L_of_etchant_with_its_parts_together": {"ωB97M-V": 0.5, "PBE0-D3(BJ)": 0.9, "r²SCAN-D4": 2.1, "LC-ωPBE-D3(BJ)": -1.1, "ωB97M-V in C-PCM": 1.7}}, {"celsius": 80, "barrier_by_ωB97M-V_kJ_per_mol": 84.5, "log10_of_the_rate_per_second_with_1_mol_per_L_of_etchant_with_its_parts_together": {"ωB97M-V": 0.4, "PBE0-D3(BJ)": 0.7, "r²SCAN-D4": 1.7, "LC-ωPBE-D3(BJ)": -1.0, "ωB97M-V in C-PCM": 1.4}}], "net_reaction": {"about": "That bond's reaction with the neutral reagent, between separate molecules in the continuum with no explicit water, each at 1 mol/L but for water, which is pure. Against eight measured equilibria, ωB97M-V's net reactions are 28 kJ/mol (109%) too favourable for the four in which HF replaces a borate's OH, and 6 (47%) off on average for the rest. Against the NBS tables (Wagman et al., J. Phys. Chem. Ref. Data 11, Suppl. 2, 1982), ωB97M-V in SMD hydrates a lone HF 14 kJ/mol (43%) too weakly, and a water 4 kJ/mol (16%) too strongly, which by itself makes the side with HF too high.", "smiles": "C[Si](O)(O)O[Si](O)(O)O + F >> C[Si](O)(O)F + O[Si](O)(O)O", "free_energy_at_25_C_kJ_per_mol": {"ωB97M-V": -35.1, "PBE0-D3(BJ)": -32.9, "r²SCAN-D4": -37.4, "LC-ωPBE-D3(BJ)": -32.6, "CCSD(T)": -33.5, "ωB97M-V in C-PCM": -30.2}, "energy_without_thermal_terms_by_ωB97M-V_kJ_per_mol": -24.3}, "starts_in_the_search": 10741, "series": ["Si–OSi(OH)₃, with OH or CH₃ on the centre, in which what changes is the number of CH₃ groups on the centre", "Si(CH₃)(OH)₂–OSi(OH)₃ with each etchant"], "structures_ang": {"the separate cluster": ["C 2.202 -0.424 -1.219", "Si 0.747 -0.861 -0.187", "O -0.533 -1.465 -1.049", "O 1.252 -1.930 0.954", "O 0.080 0.462 0.525", "Si -1.331 1.271 0.646", "O -1.255 2.757 -0.022", "O -1.730 1.491 2.215", "O -2.477 0.441 -0.173", "H 3.002 0.012 -0.599", "H 1.919 0.311 -1.988", "H 2.605 -1.317 -1.722", "H -0.440 -2.293 -1.544", "H 0.608 -2.295 1.581", "H -0.762 3.458 0.430", "H -1.741 0.724 2.807", "H -2.147 -0.343 -0.656"], "the reactants' complex": ["C -1.796 -3.194 -0.749", "Si -0.914 -1.758 -0.013", "O -0.992 -1.831 1.622", "O 0.661 -1.766 -0.521", "O -1.615 -0.364 -0.528", "Si -1.605 1.193 -0.977", "O -2.868 1.328 -2.017", "O -0.174 1.568 -1.691", "O -1.847 2.219 0.254", "F -0.090 2.425 2.073", "N 1.843 2.184 0.259", "O 2.382 -0.509 1.138", "O 0.423 0.071 2.927", "O 1.109 -0.451 -2.894", "H -1.372 -4.145 -0.391", "H -2.866 -3.170 -0.487", "H -1.712 -3.171 -1.848", "H -0.525 -1.133 2.152", "H 1.345 -1.346 0.067", "H -3.056 2.201 -2.393", "H 0.269 0.863 -2.239", "H -1.162 2.305 0.990", "H 2.297 1.278 0.478", "H 1.274 2.074 -0.601", "H 2.544 2.920 0.140", "H 1.175 2.410 1.044", "H 1.800 -0.355 1.925", "H 3.164 -0.980 1.464", "H 0.479 0.057 3.893", "H 0.191 1.013 2.662", "H 0.642 -0.887 -3.623", "H 0.997 -1.049 -2.116"], "saddle 1": ["C -1.788 -1.885 -1.680", "Si -0.752 -0.914 -0.486", "O -0.617 -1.480 1.087", "O 0.544 -0.036 -1.120", "O -1.709 0.414 -0.134", "Si -2.117 1.797 0.583", "O -1.699 1.840 2.160", "O -1.492 3.065 -0.246", "O -3.753 1.985 0.646", "F 0.712 -2.504 -0.780", "N 2.868 -1.968 0.649", "O 0.465 0.378 2.817", "O 2.334 0.878 0.809", "O 0.271 2.444 -2.196", "H -1.267 -2.001 -2.643", "H -2.752 -1.387 -1.861", "H -1.984 -2.896 -1.289", "H -0.132 -2.318 1.120", "H 1.198 -0.627 -1.528", "H -0.871 1.365 2.440", "H -0.860 2.876 -0.987", "H -4.205 2.217 -0.178", "H 2.814 -2.415 1.570", "H 3.741 -2.253 0.193", "H 2.030 -2.252 0.058", "H 2.857 -0.935 0.768", "H 1.201 0.691 2.247", "H 0.108 -0.388 2.312", "H 1.701 0.772 0.064", "H 2.892 1.638 0.586", "H -0.140 2.390 -3.071", "H 0.399 1.507 -1.909"], "intermediate 1": ["C -0.795 -1.616 -2.912", "Si 0.325 -1.406 -1.423", "O -0.241 -1.834 0.143", "O 1.947 -0.908 -1.590", "O -0.150 0.238 -1.151", "Si -0.587 1.649 -0.575", "O 0.691 2.500 0.010", "O -1.333 2.596 -1.706", "O -1.704 1.525 0.631", "F 0.921 -3.091 -1.552", "N -0.386 1.492 3.113", "O 2.780 0.785 0.320", "O -2.675 -0.945 0.911", "O 1.210 -0.571 2.184", "H -0.702 -2.589 -3.416", "H -0.593 -0.818 -3.645", "H -1.843 -1.489 -2.594", "H -0.115 -2.778 0.321", "H 2.545 -1.658 -1.726", "H 1.513 1.973 0.166", "H -0.800 2.883 -2.462", "H -2.163 0.644 0.717", "H 0.258 0.695 2.859", "H -0.994 1.666 2.282", "H -0.959 1.243 3.926", "H 0.160 2.332 3.330", "H 3.719 1.010 0.256", "H 2.581 0.167 -0.435", "H -3.330 -1.207 0.246", "H -1.823 -1.359 0.616", "H 0.657 -1.026 1.508", "H 1.887 -0.101 1.649"], "saddle 2": ["C -0.003 -3.066 -0.622", "Si -0.310 -1.758 0.655", "O -1.820 -1.054 0.760", "O 0.997 -0.925 1.244", "O -0.251 -0.282 -1.127", "Si 0.292 1.218 -1.106", "O -0.700 2.326 -0.400", "O 1.743 1.221 -0.301", "O 0.508 1.712 -2.669", "F -0.511 -2.685 2.022", "N -0.957 -1.320 -3.408", "O 2.107 2.865 1.809", "O 0.779 0.933 3.253", "O -1.657 1.533 2.049", "H 0.800 -2.773 -1.314", "H 0.276 -4.014 -0.138", "H -0.915 -3.244 -1.214", "H -1.968 -0.523 -0.042", "H 1.412 -0.252 0.655", "H -1.044 2.103 0.503", "H 1.894 1.909 0.400", "H 0.816 2.617 -2.823", "H -1.190 -0.578 -4.076", "H -1.775 -1.927 -3.289", "H -0.189 -1.880 -3.793", "H -0.661 -0.885 -2.445", "H 1.653 2.257 2.440", "H 1.553 3.660 1.781", "H 0.892 0.146 2.667", "H 0.954 0.631 4.157", "H -1.872 0.620 1.769", "H -0.855 1.415 2.605"], "the products' complex": ["C -1.345 -0.812 -3.082", "Si -1.305 0.635 -1.932", "O -2.125 0.184 -0.562", "O 0.142 1.234 -1.640", "O 0.827 1.715 0.766", "Si 1.730 0.631 1.581", "O 1.675 -0.832 0.829", "O 1.252 0.551 3.139", "O 3.305 1.075 1.688", "F -2.243 1.804 -2.609", "N 2.190 -0.412 -2.003", "O -1.840 1.772 1.619", "O -0.873 -1.787 0.857", "O -1.278 -0.473 3.235", "H -0.885 -0.555 -4.050", "H -0.780 -1.654 -2.652", "H -2.376 -1.151 -3.268", "H -2.107 0.806 0.217", "H 0.560 1.529 -0.215", "H 0.784 -1.264 0.777", "H 0.347 0.187 3.302", "H 3.757 1.376 0.886", "H 1.371 0.290 -1.964", "H 2.014 -1.138 -2.704", "H 3.071 0.062 -2.225", "H 2.250 -0.837 -1.062", "H -0.890 1.920 1.415", "H -1.816 1.072 2.306", "H -1.109 -2.690 0.596", "H -1.395 -1.181 0.273", "H -1.241 -1.122 2.493", "H -1.669 -0.936 3.991"]}, "run_times": ["search by a learned potential (OrbMol-v2) plus a model of solvation (32 atoms): 812 s on 32 vCPUs (Intel Xeon).", "convergence of saddles, with the descents to their ends, by B3LYP-D4 in C-PCM water, in PySCF, 3 runs (32 atoms): 590 to 942 s each on 16 vCPUs (AMD EPYC).", "relaxation of the lowest candidates by B3LYP-D4 in C-PCM water, in PySCF, 3 runs (32 atoms): 613 to 755 s each on 16 vCPUs (AMD EPYC).", "vibrations by B3LYP-D4 in C-PCM water, in PySCF, 5 runs (32 atoms): 969 to 1,687 s each on 32 vCPUs (AMD EPYC, Intel Xeon).", "search by a learned potential (OrbMol-v2) plus a model of solvation, 2 runs (15 to 17 atoms): 170 to 397 s each on 16 vCPUs (AMD EPYC, Intel Xeon).", "relaxation of the lowest candidates by B3LYP-D4 in C-PCM water, in PySCF (17 atoms): 182 s on 8 vCPUs (AMD EPYC).", "vibrations by B3LYP-D4 in C-PCM water, in PySCF (17 atoms): 207 s on 16 vCPUs (AMD EPYC).", "relaxation of the lowest candidates by B3LYP-D4 in C-PCM water, in PySCF, 4 runs (2 to 15 atoms): 12 to 152 s each on 4 vCPUs (AMD EPYC).", "vibrations by B3LYP-D4 in C-PCM water, in PySCF, 4 runs (2 to 15 atoms): 7 to 250 s each on 4 vCPUs (AMD EPYC, Intel Xeon).", "search by a learned potential (OrbMol-v2) plus a model of solvation, 3 runs (2 to 10 atoms): 11 to 208 s each on 4 vCPUs (AMD EPYC).", "def2-TZVPD single points in PySCF, in four functionals in SMD water, and in ωB97M-V also in C-PCM and a vacuum, 5 runs (32 atoms): 784 to 1,442 s each on 8 vCPUs (AMD EPYC, Intel Xeon).", "def2-TZVPD single points in PySCF, in four functionals in SMD water, and in ωB97M-V also in C-PCM and a vacuum, 5 runs (2 to 17 atoms): 11 to 350 s each on 4 vCPUs (AMD EPYC, Intel Xeon)."]}